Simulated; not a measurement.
{"formula": "Sr2SnO4", "space_group": "P4_2/ncm", "property": "pair of antisites", "of": {"defect": "Sn and Sr on each other's sites", "charge": 0}, "method": {"name": "r²SCAN supercell, relaxed in a fixed cell", "program": "dft", "known_error": "It wasn't checked against measurement; in seven tests a larger cell changed it by up to 0.34 eV, and may change it by more where the two atoms aren't neighbours or leave their sites."}, "notes": ["Two nearby atoms of unlike elements, from among Sn and Sr, were exchanged in a supercell of 112 atoms that repeats every 11.5 Å, and all atoms were relaxed in the fixed cell.", "Only the neutral defect was calculated, though in a crystal with a gap a charged one may cost less.", "The values leave out spin–orbit coupling.", "The remaining notes are on the crystal's structure and ground state.", "The gap in r²SCAN is typically 20 to 30% too narrow, by our tests."], "structure": {"origin_choice": 2, "cell": {"a": 5.772, "c": 12.503}, "sites": [["Sr", "8i", 0.0116, 0.0116, 0.1468], ["Sn", "4c", 0, 0, 0.5], ["O", "4a", 0.75, 0.25, 0], ["O", "4e", 0.25, 0.25, 0.4753], ["O", "8i", 0.0364, 0.0364, 0.6628]], "relaxed_in": "r²SCAN", "starting_structure": "a calculated one from the Materials Project"}, "values": {"energy_to_exchange_two_nearby_atoms_eV": 4.3}, "ground_state": {"method": "r²SCAN", "program": "dft", "energy_above_hull_meV_per_atom": 0, "magnetic_order": "none"}, "notes_on_the_results": {"notes": ["The cheapest pair is Sn–Sr (3.48 Å), whose exchange takes 4.30 eV.", "The mean distance to the atoms that were nearest to each site goes from 2.05 to 2.35 Å with Sr on Sn's site (6 O, which end at 2.28 to 2.47 Å) and from 2.57 to 2.07 Å with Sn on Sr's site (4 O). The distances that shorten by 0.4 Å or more, to under 3.6 Å, are 3 O–Sn from 2.62 to 2.08 Å, 1 O–Sn from 3.17 to 2.06 Å, 1 O–Sr from 3.17 to 2.73 Å, 1 O–O from 4.12 to 2.86 Å, 2 O–O from 3.64 to 2.91 Å, 1 O–O from 3.49 to 2.92 Å and 6 more, which may include new bonds. Besides, 4 O move by 0.6 to 1.2 Å.", "The crystal's gap in r²SCAN is 3.62 eV, and the swap leaves 2.0 electrons in it, about 0.5 eV above the valence band. Further filled levels lie up to about 0.3 eV above the valence band.", "A learned potential (PET-OMat) gave DFT its first guesses. It also pushed the atoms around this pair to look for other minima, and the lowest that it reached in that way led DFT to the form that counts. Also relaxed: Sn–Sr (3.36 Å) from a pushed guess, 0.03 eV higher; Sn–Sr (3.48 Å) from its first guess, 0.19 eV higher; Sn–Sr (3.36 Å) from its first guess, 0.23 eV higher."]}, "run_times": {"this_property": ["The learned potential PET-OMat, relaxations of a supercell with an antisite pair (112 atoms, 2 defect positions): 2.1 min on 16 vCPUs (AMD EPYC).", "r²SCAN relaxation in a fixed cell, 5 runs (112 atoms, 4 k-points): from 42 s to 77 s (both of those: 5 steps) on 16 vCPUs (AMD EPYC), summing to 4.9 min.", "r²SCAN single point, 10 runs (112 atoms): from 51 s (4 k-points, spin-polarised) to 3.0 min (3×3×3 k-mesh) on 16 vCPUs (AMD EPYC), summing to 13 min.", "r²SCAN single point (28 atoms, 108 k-points): 26 s on 4 vCPUs (AMD EPYC).", "Together these used 5.4 vCPU-hours.", "Its runs, timed or not, include those on the perfect crystal."]}}